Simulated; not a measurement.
{"formula": "Zr6InGa3", "space_group": "Cmcm", "property": "altermagnetism and spin splitting", "method": {"name": "r²SCAN", "program": "dft", "known_error": "Its classing of a given order agreed with a second analysis for all 137 antiferromagnets in our tests, so it is as sure as the calculated order and structure."}, "notes": ["The remaining notes are on the crystal's structure and ground state.", "r²SCAN can give a metal moments that are too large, or that the real one lacks, and can choose the wrong order."], "structure": {"cell": {"a": 10.526, "b": 10.538, "c": 7.499}, "sites": [["Zr", "8e", 0.1839, 0, 0], ["Zr", "8f", 0, 0.3304, 0.0077], ["Zr", "8g", 0.2456, 0.2475, 0.25], ["In", "4c", 0, 0.8753, 0.25], ["Ga", "4c", 0, 0.1268, 0.25], ["Ga", "8g", 0.1216, 0.5027, 0.25]], "relaxed_in": "r²SCAN", "starting_structure": "a calculated one from the Alexandria database"}, "values": {"is_altermagnet": false, "largest_spin_moment_within_a_sphere_μB": 0.56}, "ground_state": {"method": "r²SCAN", "program": "dft", "energy_above_hull_meV_per_atom": 34, "magnetic_order": "antiferromagnetic"}, "notes_on_the_results": {"notes": ["In the calculated order, spins are opposed in all of the Zr3–Zr3 pairs at 3.75 Å and in none at 5.17 Å. An element's sites are numbered as they come in the structure. The real crystal's pattern can be another.", "It isn't an altermagnet, since an inversion takes one spin's atoms to the other's, which makes the two spins' bands the same at every k-point. None of the orders that were searched is one."]}}